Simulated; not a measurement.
{"formula": "Na3PO2S2", "space_group": "Pbca", "property": "band gap", "method": {"name": "HSE06, without phonons or spin–orbit coupling, but for the values that name the coupling", "program": "dft", "known_error": "In our tests on crystals other than halides to which it gave 4 to 6 eV, HSE06 missed 14 measured band gaps by 0.4 eV on average, nearly always too narrow, and 28 edges of absorption by as much, either way."}, "values": {"band_gap_eV": 4.65, "gap_type": "direct", "valence_top_at": "Γ", "conduction_bottom_at": "Γ", "least_direct_gap_eV": 4.65, "band_gap_with_spin_orbit_eV": 4.64}, "structure": {"cell": {"a": 5.843, "b": 17.423, "c": 11.295}, "sites": [["Na", "8c", 0.1445, 0.0561, 0.1709], ["Na", "8c", 0.1906, 0.7378, 0.1196], ["Na", "8c", 0.2333, 0.5915, 0.8772], ["P", "8c", 0.1726, 0.11, 0.4408], ["O", "8c", 0.0883, 0.6157, 0.0618], ["O", "8c", 0.2387, 0.5423, 0.3679], ["S", "8c", 0.1871, 0.71, 0.3753], ["S", "8c", 0.2265, 0.6, 0.6168]], "relaxed_in": "r²SCAN", "starting_structure": "a measured one from the Crystallography Open Database"}, "ground_state": {"method": "r²SCAN", "program": "dft", "energy_above_hull_meV_per_atom": 4, "band_gap_eV": 4.02, "magnetic_order": "none"}, "notes_on_the_results": {"notes": ["The gap with spin–orbit coupling is HSE06's, less the 0.01 eV that the coupling takes from the gap in r²SCAN on this structure."]}, "run_times": {"this_property": ["HSE06 single point with band energies (64 atoms, 4 k-points, bands at 6 k-points): 45 s on 32 vCPUs (Intel Xeon).", "r²SCAN+SOC single point with band energies (64 atoms, 8 k-points, with a search for the band edges over many further k-points): 91 s on 16 vCPUs (Intel Xeon).", "Together these used 48 vCPU-minutes.", "Of these, the runs added for a study of the band edges with spin–orbit coupling (methods run: r²SCAN+SOC) used 24 vCPU-minutes.", "A calculation may also rest on runs that weren't added for it."]}}